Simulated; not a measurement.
{"formula": "SrCaZnAs2", "space_group": "Cmc2_1", "property": "surface energy and band edges", "of": {"face": "(1 0 0)", "termination": "SrCaZnAs2, with SrCaZnAs2 at 2.13 Å beneath it as cut"}, "method": {"name": "r²SCAN+rVV10 on a slab, with HSE06 for the band edges that are marked so", "program": "dft", "known_error": "In our tests on ten faces, ionisation energies were on average 0.4 eV off in HSE06 and 0.8 in r²SCAN, and up to 1.1 and 1.7 too low (MgO), and seven faces' affinities 0.3 and 0.4 eV off on average, and up to 0.9 and 1.2; the surface energy is untested."}, "notes": ["The slab is bare and stoichiometric. A learned potential (PET-OMat) chose its cut and starting positions, from which r²SCAN+rVV10 relaxed it, with its middle held. A reconstruction may have been missed."], "caution": "The crystal's structure or ground state is in some doubt; see the notes after the results.", "structure": {"cell": {"a": 4.261, "b": 16.57, "c": 6.993}, "sites": [["Sr", "4a", 0, 0.2024, 0], ["Ca", "4a", 0, 0.025, 0.3083], ["Zn", "4a", 0, 0.408, 0.1511], ["As", "4a", 0, 0.1641, 0.5573], ["As", "4a", 0, 0.44, 0.5195]], "relaxed_in": "r²SCAN+rVV10", "starting_structure": "a guess, made by putting other elements into another crystal's structure, and relaxing or resizing it with learned potentials", "slab": {"atoms": 80, "thickness_A": 17.0, "surface_cell": {"a": 6.99, "b": 16.57, "gamma": 90.0}}}, "values": {"surface_energy_J_per_m2": 1.14, "ionisation_energy_eV": 3.94, "electron_affinity_eV": 2.9, "ionisation_energy_hse06_eV": 4.03, "electron_affinity_hse06_eV": 2.71, "gap_at_face_eV": 1.04, "tensile_surface_stress_averaged_over_directions_N_per_m": 0.1, "outer_atoms_move_out_from_slab_middle_A": {"Sr": -0.06, "Ca": -0.17, "Zn": -0.16, "As": {"least": -0.01, "greatest": 0.14}}}, "ground_state": {"method": "r²SCAN+rVV10", "program": "dft", "energy_above_hull_meV_per_atom": 0, "magnetic_order": "none"}, "notes_on_the_results": {"notes": ["The cut breaks 6.9 Ca–As (2.95 to 2.99 Å), 6.9 Sr–As (3.10 to 3.18 Å) and 3.5 Zn–As (2.53 Å) bonds per nm², besides 3.5 Ca–Zn (3.08 Å) contacts, for the two new faces together.", "The remaining notes are on the crystal's structure and ground state.", "At its size, the gap in r²SCAN+rVV10 is typically 20 to 40% too narrow, by our tests, and can be under half the real one."]}, "run_times": {"this_property": ["The learned potential PET-OMat, first guess at the structure, which DFT may not use (10 atoms): 10 s on 4 vCPUs (Intel Xeon).", "The learned potential PET-OMat, screening and relaxations of candidate slabs, 4 runs (at most 128 atoms): from 42 s (1 face) to 3.8 min (13 faces) on 16 vCPUs, summing to 6.6 min.", "r²SCAN+rVV10 single point, 16 runs: from 9 s (20 atoms, 36 k-points) to 6.5 min (60 atoms, 49 k-points, cell with vacuum) on 16 vCPUs, summing to 26 min.", "r²SCAN+rVV10 single point, 4 runs: from 10 s (10 atoms, 50 k-points) to 81 s (20 atoms, 12 k-points, cell with vacuum) on 4 vCPUs, summing to 2.9 min.", "r²SCAN+rVV10 relaxation in a fixed cell, 4 runs (cell with vacuum): from 19 s (20 atoms, 12 k-points, 4 steps) to 3.0 min (80 atoms, 8 k-points, 5 steps) on 16 vCPUs (Intel Xeon), summing to 5.1 min.", "r²SCAN+rVV10 single point with band energies, 2 runs (cell with vacuum): 66 s (30 atoms, 35 k-points, bands at 26 k-points) and 2.8 min (80 atoms, 10 k-points, bands at 14 k-points) on 16 vCPUs.", "r²SCAN+rVV10 single point with band energies, 2 runs (10 atoms, bands at 1 k-point): 17 s (36 k-points) and 26 s (80 k-points) on 4 vCPUs (Intel Xeon).", "HSE06 single point with band energies (10 atoms, 80 k-points, bands at 2 k-points): 47 s on 16 vCPUs (AMD EPYC).", "HSE06 single point, 2 runs (cell with vacuum): 30 s (20 atoms, 12 k-points) and 3.7 min (50 atoms, 3 k-points) on 16 vCPUs.", "Together these used 13 vCPU-hours.", "These runs were for 5 cuts of its faces together."]}}